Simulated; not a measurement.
{"formula": "Pt2Cu5", "space_group": "C2/m", "property": "vacancy", "of": {"defect": "Pt vacancy", "charge": 0}, "method": {"name": "r²SCAN supercell, relaxed in a fixed cell", "program": "dft", "known_error": "In 25 pure metals the vacancy's energy was 0.3 eV from the measured one on average and up to 1.1 eV off; no alloy or metallic compound was checked, and of magnetic compounds only two oxides, whose O vacancies were 0.3 and 0.9 eV too high."}, "notes": ["It is in a supercell of 56 atoms that repeats every 9.3 Å.", "In the compound the chemical potential of Pt is at most its element's, and wherever it is lower, the vacancy costs less by as much.", "The values leave out spin–orbit coupling."], "structure": {"cell": {"a": 8.175, "b": 3.787, "c": 5.789, "beta": 98.26}, "sites": [["Pt", "4i", 0.2908, 0, 0.8468], ["Cu", "2a", 0, 0, 0], ["Cu", "4i", 0.1373, 0, 0.429], ["Cu", "4i", 0.4248, 0, 0.2959]], "relaxed_in": "r²SCAN", "starting_structure": "a calculated one from the Alexandria database"}, "values": {"formation_energy_with_its_atom_put_in_its_element_eV": 1.47, "the_same_with_no_atom_moved_eV": 1.6, "element_as": "fcc Pt (space group Fm-3m)", "change_of_net_moment_muB": 0.0}, "ground_state": {"method": "r²SCAN", "program": "dft", "energy_above_hull_meV_per_atom": 35, "magnetic_order": "none"}, "notes_on_the_results": {"notes": ["Relaxing moves the nearest atoms: 10 Cu by 0.05 Å inwards on average; 2 Pt by 0.07 Å inwards.", "A learned potential (PET-OMat) gave DFT its first guess, and found no other low minimum by pushing the atoms around this vacancy."]}, "run_times": {"this_property": ["The learned potential PET-OMat, relaxations of a supercell with a vacancy (55 atoms, 1 defect position): 23 s on 16 vCPUs (AMD EPYC).", "r²SCAN relaxation in a fixed cell, 2 runs (3×3×3 k-mesh, 4 steps): 54 s (55 atoms) and 2.0 min (56 atoms) on 16 vCPUs.", "r²SCAN single point, 5 runs: from 31 s (7 atoms, 1,728 k-points) to 9.3 min (55 atoms, 216 k-points) on 16 vCPUs, summing to 16 min.", "r²SCAN single point (7 atoms, 216 k-points): 19 s on 4 vCPUs (Intel Xeon).", "Together these used 5.0 vCPU-hours.", "Its runs, timed or not, include those on the perfect crystal, but not any shared ones behind its element's energy."]}}